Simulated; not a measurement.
{"series": "Loss of Me from MMe(NH2)2 as a radical, in the gas", "what_changes": "the central atom, M", "about": "These values are gathered from the members' own records, and the series may have further members that aren't given here. A pair of members is compared in the methods that have both. The methods disagree on it if two put it in opposite orders, each by more than any stated margin, and it's otherwise too close to tell if one is within that margin. Signs are counted likewise. A percentage is null where the mean size is within the margin. Agreement between methods doesn't show that they're right.", "quantities": [{"quantity": "the reaction's enthalpy at 298 K, in kJ/mol", "methods_and_checks": ["Single points, in Gaussian bases, on PBE0-D3(BJ) structures, with shared vibrational and spin–orbit terms. CCSD(T) is in a triple-zeta basis, with MP2's correction to quadruple zeta. A member may never have been made. The check that follows covers only the members that are marked as within it. On 36 measured main-group bond enthalpies (nearly all to H, halogens or alkyls, and none of them to Ga or In), ωB97M-V is off by a mean of 10 kJ/mol (3.1%), and passes the marks that were set beforehand."], "members": [{"member": "BMe(NH2)2", "ωB97M-V": 446.3, "PBE0-D3(BJ)": 425.4, "r²SCAN-D4": 403.6, "ωB97M(2)": 443.5, "CCSD(T)": 435.6}, {"member": "AlMe(NH2)2", "ωB97M-V": 369.4, "PBE0-D3(BJ)": 342.1, "r²SCAN-D4": 328.9, "ωB97M(2)": 358.8, "CCSD(T)": 353.4}, {"member": "GaMe(NH2)2", "note": "In PBE0-D3(BJ), GaMe(NH2)2 keeps 1 stray imaginary mode, of up to 85i cm⁻¹, which pushing the atoms that way didn't remove.", "ωB97M-V": 329.9, "PBE0-D3(BJ)": 318.5, "r²SCAN-D4": 301.0, "ωB97M(2)": 332.7, "CCSD(T)": 331.3}, {"member": "InMe(NH2)2", "ωB97M-V": 273.1, "PBE0-D3(BJ)": 257.4, "r²SCAN-D4": 236.0, "ωB97M(2)": 273.3, "CCSD(T)": 268.2}], "agreement": {"margin": 4.0, "all methods": {"on_each_member's_sign": {"agree": 4, "disagree": 0}, "on_each_pair's_order": {"agree": 6, "disagree": 0}}, "PBE0-D3(BJ) against ωB97M-V": {"on_each_member's_sign": {"agree": 4, "disagree": 0}, "on_each_pair's_order": {"agree": 6, "disagree": 0}, "mean_difference": -18.8, "mean_absolute_difference_as_percent_of_the_mean_size": 5.3, "mean_absolute_difference_in_changes_between_members_as_percent_of_their_mean_size": 9.5}, "r²SCAN-D4 against ωB97M-V": {"on_each_member's_sign": {"agree": 4, "disagree": 0}, "on_each_pair's_order": {"agree": 6, "disagree": 0}, "mean_difference": -37.3, "mean_absolute_difference_as_percent_of_the_mean_size": 10.5, "mean_absolute_difference_in_changes_between_members_as_percent_of_their_mean_size": 8.0}, "ωB97M(2) against ωB97M-V": {"on_each_member's_sign": {"agree": 4, "disagree": 0}, "on_each_pair's_order": {"agree": 6, "disagree": 0}, "mean_difference": -2.6, "mean_absolute_difference_as_percent_of_the_mean_size": 1.2, "mean_absolute_difference_in_changes_between_members_as_percent_of_their_mean_size": 7.7}, "CCSD(T) against ωB97M-V": {"on_each_member's_sign": {"agree": 4, "disagree": 0}, "on_each_pair's_order": {"agree": 6, "disagree": 0}, "mean_difference": -7.55, "mean_absolute_difference_as_percent_of_the_mean_size": 2.3, "mean_absolute_difference_in_changes_between_members_as_percent_of_their_mean_size": 10.4}}}, {"quantity": "the length of the bond that breaks, in Å", "methods_and_checks": ["Relaxed in PBE0-D3(BJ), in the DFT code. On 33 measured gas-phase bond lengths, PBE0-D3(BJ) is off by a mean of 0.009 Å (0.5%), and passes the marks that were set beforehand."], "members": [{"member": "BMe(NH2)2", "PBE0-D3(BJ)": 1.581}, {"member": "AlMe(NH2)2", "PBE0-D3(BJ)": 1.948}, {"member": "GaMe(NH2)2", "PBE0-D3(BJ)": 1.943}, {"member": "InMe(NH2)2", "PBE0-D3(BJ)": 2.139}]}]}